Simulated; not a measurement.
{"material": "Al0.67Sc0.33N with La on 16.7% of the cation sites, stress-free", "series": ["Wurtzites with 8 La on cation sites, in a cell of 48 formula units, stress-free: the host changes", "Al0.67Sc0.33N with 8 X on cation sites, in a cell of 48 formula units, stress-free: the element X changes", "Al0.67Sc0.33N with n La on cation sites, in a cell of 48 formula units, stress-free: the number n changes"], "method": "Plane-wave PAW DFT in our DFT code, with static nuclei, in a neutral periodic cell of 48 formula units, Al24Sc16La8N48. Structures were searched with the learned potential PET-MAD, which also proposed the steps, and relaxed on r²SCAN+rVV10's forces at the k-point (¼, ¼, ¼). Values in r²SCAN, PBEsol and LDA are each relaxed again in that functional, on its own lattice, and HSE06's are single points on the r²SCAN+rVV10 structures. Energies, gaps and charges are taken on four k-points that include Γ, after a search for lower electronic states, which also tries spin in the main method, and in the others if the gap is narrow. A gap is between the last filled and the first empty level there, a defect's included. The smooth cutoff is centred at 570 eV, or 510 eV in HSE06. The cell's size and c/a are free, and it keeps its hexagonal or cubic shape. The cations are in one fixed quasi-random arrangement. Coordinations are Hoppe's effective ones, with their weighted bond lengths. The layered structure is the wurtzite's own cell, relaxed with each column's mean buckling held at zero, so it needn't be a minimum. Rock salt and zinc blende have a quasi-random arrangement of their own. Two cells' levels are lined up by the mean electrostatic potential at their N atoms. There is no vibrational, surface or interface energy.", "known_errors": ["The checks against measurements give mean differences, for r²SCAN+rVV10 unless another method is named. Our marks were set beforehand. A value's is in brackets, and changes between compositions or stresses have to be within 50% of their size, with 80% going the right way.", "The lattice constant a, against AlScN and GaScN films: 0.8% off on 13 values (mark 1%); the changes are 31% off; 9 of 9 go the right way. This met our marks.", "The ratio c/a, against AlScN, AlBN, GaScN and ZnMgO films: 0.9% off on 20 values (mark 1.5%); the changes are 33% off; 12 of 12 go the right way. This met our marks.", "The HSE06 gap, against AlScN, AlBN, AlYN and ZnMgO films: 12% off on 13 values (mark 10%); the changes are 39% off; 7 of 8 go the right way. This missed our marks.", "The dopant's share past which rock salt is lower than wurtzite, against where it first appears in films: 33% off on 4 values (mark 25%). This missed our marks. It's 49% against 35 to 40% in AlScN, 37% against 58% in ZnMgO, and 19% against 30% in AlCrN.", "Other dopants weren't checked, nor the effects of vacancies or strain.", "VASP's r²SCAN+rVV10 differs by 1% on 7 energies (of 339 meV per formula unit on average).", "In undoped crystals, on 33 energies (of 350 meV per formula unit on average), the differences from the RPA are 3% for r²SCAN+rVV10, 5% for r²SCAN, 9% for PBEsol, 6% for LDA and 4% for HSE06.", "A doped cell's stress-free phases are searched twice, the second time harder. So a lower form may remain.", "Another quasi-random arrangement of the dopants changed 36 energies between phases by 5% on average, and 27 meV per formula unit at most."], "doubts": ["Some of these results are doubtful; see the notes after them."], "energy_over_the_wurtzite_phase_meV_per_formula_unit": {"layered hexagonal (held flat)": {"r²SCAN+rVV10": 150.2, "r²SCAN": 156.4, "PBEsol": 115.0, "LDA": 112.3, "HSE06": 147.0, "methods_agree_on_the_sign": "yes"}, "rock salt": {"r²SCAN+rVV10": 198.2, "PBEsol": 137.4, "LDA": 122.8, "HSE06": 219.2, "methods_agree_on_the_sign": "yes among these, but there is no value in r²SCAN"}, "zinc blende": {"r²SCAN+rVV10": 121.3, "r²SCAN": 120.7, "PBEsol": 115.4, "LDA": 118.3, "HSE06": 127.1, "methods_agree_on_the_sign": "yes"}}, "lowest_of_these": {"r²SCAN+rVV10": "wurtzite", "r²SCAN": "wurtzite", "PBEsol": "wurtzite", "LDA": "wurtzite", "HSE06": "wurtzite"}, "changes": {"from": "AlN with Sc on 33.3% of the cation sites, stress-free", "the layered hexagonal (held flat) phase's energy over the wurtzite phase's, in meV per formula unit": {"r²SCAN+rVV10": 74.6, "r²SCAN": 70.1, "PBEsol": 74.3, "LDA": 81.3, "HSE06": 72.9, "methods_agree_on_the_sign": "yes"}, "the rock salt phase's energy over the wurtzite phase's, in meV per formula unit": {"r²SCAN+rVV10": 96.3, "PBEsol": 111.0, "LDA": 119.5, "HSE06": 110.2, "methods_agree_on_the_sign": "yes among these, but there is no value in r²SCAN"}, "the zinc blende phase's energy over the wurtzite phase's, in meV per formula unit": {"r²SCAN+rVV10": 17.7, "r²SCAN": 18.6, "PBEsol": 16.5, "LDA": 15.1, "HSE06": 20.2, "methods_agree_on_the_sign": "yes"}, "the wurtzite phase's gap, in eV": {"r²SCAN+rVV10": -1.21, "r²SCAN": -1.25, "PBEsol": -1.09, "LDA": -1.02, "HSE06": -1.34, "methods_agree_on_the_sign": "yes"}, "the wurtzite phase's last filled and first empty levels, in eV": {"HSE06": [0.65, -0.68]}}, "phases": {"wurtzite": {"search": "PET-MAD relaxed 51 starts, of which 51 kept this phase, and r²SCAN+rVV10 refined 2.", "r²SCAN+rVV10": {"a_A": 3.417, "c_A": 5.159, "c_over_a": 1.51, "mean_u": 0.3998, "least_and_most_buckling_of_a_column_A": [0.2, 0.72], "volume_per_cation_site_A3": 26.08, "by_element": {"Al": {"coordination": 3.9, "bond_A": 1.922, "bader_charge_e": 2.48}, "Sc": {"coordination": 4.1, "bond_A": 2.112, "bader_charge_e": 1.87}, "La": {"coordination": 4.2, "bond_A": 2.378, "bader_charge_e": 1.81}, "N": {"coordination": 3.4, "bond_A": 1.99, "bader_charge_e": -2.16}}}, "r²SCAN": {"a_A": 3.423, "c_A": 5.174}, "PBEsol": {"a_A": 3.419, "c_A": 5.129}, "LDA": {"a_A": 3.392, "c_A": 5.082}, "gap_eV": {"r²SCAN+rVV10": 2.49, "r²SCAN": 2.5, "PBEsol": 2.1, "LDA": 2.12, "HSE06": 3.24}}, "layered hexagonal (held flat)": {"r²SCAN+rVV10": {"a_A": 3.614, "c_A": 4.509, "c_over_a": 1.248, "mean_u": 0.5, "least_and_most_buckling_of_a_column_A": [0.0, 0.0], "volume_per_cation_site_A3": 25.51, "by_element": {"Al": {"coordination": 3.9, "bond_A": 1.956, "bader_charge_e": 2.48}, "Sc": {"coordination": 4.7, "bond_A": 2.147, "bader_charge_e": 1.89}, "La": {"coordination": 4.8, "bond_A": 2.404, "bader_charge_e": 1.79}, "N": {"coordination": 3.7, "bond_A": 2.037, "bader_charge_e": -2.17}}}, "r²SCAN": {"a_A": 3.621, "c_A": 4.524}, "PBEsol": {"a_A": 3.619, "c_A": 4.47}, "LDA": {"a_A": 3.592, "c_A": 4.422}, "gap_eV": {"r²SCAN+rVV10": 1.49, "r²SCAN": 1.51, "PBEsol": 1.18, "LDA": 1.18, "HSE06": 2.12}, "last_filled_and_first_empty_levels'_shifts_from_the_wurtzite_phase_eV": {"HSE06": [0.55, -0.57]}}, "rock salt": {"search": "PET-MAD relaxed 75 starts, of which 57 kept this phase, and r²SCAN+rVV10 refined 5.", "r²SCAN+rVV10": {"a_A": 4.511, "volume_per_cation_site_A3": 22.95, "by_element": {"Al": {"coordination": 4.5, "bond_A": 2.003, "bader_charge_e": 2.48}, "Sc": {"coordination": 5.3, "bond_A": 2.204, "bader_charge_e": 1.89}, "La": {"coordination": 5.4, "bond_A": 2.469, "bader_charge_e": 1.79}, "N": {"coordination": 4.1, "bond_A": 2.087, "bader_charge_e": -2.17}}}, "PBEsol": {"a_A": 4.488}, "LDA": {"a_A": 4.45}, "gap_eV": {"r²SCAN+rVV10": 1.56, "PBEsol": 1.14, "LDA": 1.11, "HSE06": 2.22}, "last_filled_and_first_empty_levels'_shifts_from_the_wurtzite_phase_eV": {"HSE06": [0.35, -0.67]}}, "zinc blende": {"search": "PET-MAD relaxed 51 starts, of which 51 kept this phase, and r²SCAN+rVV10 refined 2.", "r²SCAN+rVV10": {"a_A": 4.713, "volume_per_cation_site_A3": 26.17, "by_element": {"Al": {"coordination": 3.9, "bond_A": 1.93, "bader_charge_e": 2.47}, "Sc": {"coordination": 3.9, "bond_A": 2.088, "bader_charge_e": 1.85}, "La": {"coordination": 3.9, "bond_A": 2.366, "bader_charge_e": 1.78}, "N": {"coordination": 3.4, "bond_A": 1.998, "bader_charge_e": -2.15}}}, "r²SCAN": {"a_A": 4.724}, "PBEsol": {"a_A": 4.707}, "LDA": {"a_A": 4.665}, "gap_eV": {"r²SCAN+rVV10": 2.51, "r²SCAN": 2.52, "PBEsol": 2.1, "LDA": 2.16, "HSE06": 3.28}, "last_filled_and_first_empty_levels'_shifts_from_the_wurtzite_phase_eV": {"HSE06": [-0.08, -0.05]}}}, "r²SCAN+rVV10_structure_of_the_wurtzite_phase": {"cell_A": [[10.25, 0.0, 0.0], [0.0, 11.836, 0.0], [0.0, 0.0, 10.317]], "fractional_positions": {"Al": "0.0022 0.0074 0.0059; 0.1668 0.2363 0.0179; 0.9897 0.1487 0.2456; 0.9940 0.9970 0.4979; 0.9970 0.1445 0.7540; 0.1636 0.9316 0.2514; 0.0254 0.5071 0.5141; 0.0010 0.6775 0.7742; 0.1566 0.9249 0.7571; 0.3472 0.1628 0.2532; 0.5012 0.4013 0.2732; 0.5147 0.2474 0.4940; 0.3531 0.5020 0.0149; 0.4921 0.7563 0.0136; 0.4991 0.9284 0.2513; 0.4795 0.7607 0.4952; 0.4926 0.9170 0.7600; 0.8469 0.2368 0.0022; 0.6706 0.1746 0.2422; 0.8419 0.2317 0.4998; 0.6733 0.1546 0.7602; 0.8317 0.9298 0.2473; 0.6337 0.5038 0.4624; 0.8398 0.9235 0.7734", "Sc": "0.1820 0.4138 0.2245; 0.0082 0.4892 0.0006; 0.1710 0.7626 0.9829; 0.1510 0.7655 0.5174; 0.3259 0.9987 0.0036; 0.4913 0.2526 0.9868; 0.3331 0.9937 0.4876; 0.3313 0.1538 0.7417; 0.5073 0.4074 0.7052; 0.3349 0.6875 0.2421; 0.3424 0.5242 0.4769; 0.3305 0.6812 0.7460; 0.6645 0.0047 0.9893; 0.8523 0.3896 0.2844; 0.8292 0.7639 0.9925; 0.6477 0.6790 0.2349", "La": "0.1542 0.2511 0.4738; 0.1972 0.4123 0.7665; 0.0006 0.6753 0.2441; 0.6689 0.0192 0.5012; 0.8467 0.3967 0.7187; 0.6708 0.4702 0.0349; 0.8070 0.7469 0.5180; 0.6385 0.6551 0.7653", "N": "0.0002 0.9981 0.1888; 0.1672 0.2265 0.2084; 0.9696 0.1409 0.4269; 0.1741 0.4473 0.4344; 0.9957 0.9905 0.6911; 0.1493 0.2224 0.7007; 0.0054 0.1633 0.9465; 0.1931 0.4055 0.0039; 0.9975 0.4811 0.1953; 0.1812 0.7849 0.1811; 0.9993 0.6582 0.4714; 0.1492 0.9306 0.4361; 0.0239 0.5294 0.7073; 0.1514 0.7656 0.7289; 0.0009 0.6663 0.9647; 0.1508 0.9352 0.9386; 0.3347 0.0071 0.2105; 0.5019 0.2540 0.1933; 0.3713 0.1613 0.4375; 0.4898 0.4007 0.4559; 0.3273 0.9850 0.7015; 0.5215 0.2266 0.6823; 0.3205 0.1677 0.9464; 0.4792 0.4190 0.9162; 0.3734 0.5034 0.2012; 0.4911 0.7800 0.1907; 0.3187 0.6984 0.4466; 0.4966 0.9067 0.4314; 0.3593 0.5234 0.6752; 0.4873 0.7768 0.6783; 0.3478 0.6598 0.9564; 0.4892 0.9032 0.9425; 0.6614 0.0128 0.2088; 0.8382 0.2288 0.1843; 0.6781 0.2087 0.4211; 0.9067 0.3827 0.4795; 0.6633 0.9915 0.7432; 0.8325 0.1952 0.6797; 0.6774 0.1798 0.9419; 0.8562 0.3891 0.9503; 0.6715 0.4783 0.2725; 0.8094 0.7772 0.2003; 0.6084 0.6590 0.4395; 0.8512 0.9189 0.4297; 0.6681 0.4922 0.6426; 0.8409 0.7618 0.7577; 0.6501 0.6685 0.0011; 0.8463 0.9387 0.9541"}}, "notes_on_the_results": {"doubts": ["In r²SCAN, the rock salt phase distorted past our own limit of 0.40 Å rms. It ended 0.42 Å rms from that lattice's sites."]}, "run_times": ["one phase's search with PET-MAD, and its r²SCAN+rVV10 relaxations in our DFT code, 6 runs (96 atoms): 201 to 713 s each on 8 vCPUs (AMD EPYC).", "one route's r²SCAN+rVV10 relaxations and elastic bands in our DFT code, with starts and steps from PET-MAD (96 atoms): 1,304 s on 8 vCPUs (AMD EPYC).", "r²SCAN+rVV10 single points in our DFT code, with a search for lower electronic states and Bader charges (96 atoms): 356 s on 16 vCPUs (AMD EPYC).", "the phases, bands and saddle relaxed again in r²SCAN, in our DFT code, with steps from PET-MAD (96 atoms): 597 s on 8 vCPUs (AMD EPYC).", "r²SCAN single points in our DFT code, with a search for lower electronic states (96 atoms): 269 s on 16 vCPUs (AMD EPYC).", "the phases, bands and saddle relaxed again in PBEsol, in our DFT code, with steps from PET-MAD (96 atoms): 594 s on 8 vCPUs (AMD EPYC).", "PBEsol single points in our DFT code, with a search for lower electronic states (96 atoms): 72 s on 16 vCPUs (AMD EPYC).", "the phases, bands and saddle relaxed again in LDA, in our DFT code, with steps from PET-MAD (96 atoms): 431 s on 8 vCPUs (AMD EPYC).", "LDA single points in our DFT code, with a search for lower electronic states (96 atoms): 46 s on 16 vCPUs (AMD EPYC).", "HSE06 single points in our DFT code, with a search for lower electronic states (96 atoms): 74 s on one H200."]}